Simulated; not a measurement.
{"formula": "NaFeMo2O8", "space_group": "C2/c", "property": "phonon spectrum", "method": {"name": "harmonic phonons by finite displacements in r²SCAN+U", "program": "The DFT code for the forces and phonopy 4.13 for the interpolation, with our own scripts for the force constants and sums", "known_error": "In our tests of r²SCAN on magnetic insulators, mostly with a U, the highest optical frequency at Γ, without any longitudinal shift, was typically 1% from the measured one and at worst 35% (17 crystals), and the entropy, which lacks the spins' part, up to 22% too low (4)."}, "notes": ["The force constants are from frozen waves at 8 distinct wavevectors, on a superlattice that is at least 10 Å across.", "In its magnetic state the force constants repeat in a cell 2 times the primitive one, in which modes are counted.", "The LO–TO splitting is from Born charges and ε∞ found by perturbation theory with PBEsol+U, on the crystal as relaxed in PBEsol+U, with a U of 3.5 eV on Fe and 4.38 eV on Mo, so the longitudinal modes and the highest frequency are less sure than the rest.", "The modes are counted in a larger cell than the crystal's primitive one, and each wave holds several of the crystal's own. So Γ, the zone's boundary and a wave that doubles the cell are here the larger cell's, and no frequency counts as the crystal's value at one of those.", "The sums over the modes are given whether or not the crystal survives to each temperature, and leave out anharmonicity, thermal expansion and the spins' part.", "An instability between the calculated wavevectors could be missed, as could a weak one to a uniform strain.", "The Debye temperature is that of a Debye spectrum with the same mean frequency, and can lie far from the usual one, which rests on the sound waves.", "Wavevectors q are in the reciprocal axes of the conventional cell.", "The remaining notes are on the crystal's structure and ground state.", "In our tests on oxides, the gap in r²SCAN with a U missed measured ones by 0.5 eV on average, and was about as often too wide as too narrow.", "r²SCAN+U can choose the wrong magnetic order, or give one to a crystal that really has none."], "values": {"has_imaginary_modes": false, "highest_frequency_cm-1": 981, "dispersion_in_the_larger_cell_cm-1": {"(ζ, 0, 0)": {"ζ = 0": [0, 0, 0, 36, 46, 56, 58, 58, 63, 67, 70, 75, 76, 80, 85, 88, 95, "…", 957, 965, 965, 967, 979], "ζ = 1/4*": [19, 21, 46, 46, 50, 50, 54, 56, 62, 67, 71, 75, 77, 80, 90, "…", 956, 965, 965, 969, 976], "ζ = 1/2": [40, 40, 41, 41, 44, 44, 59, 59, 72, 72, 79, 79, 80, 80, 94, 94, 98, 98, 99, 99, 114, 114, 115, 115, 122, 122, 122, 122, 130, 130, "…", 950, 950, 953, 953, 955, 955, 965, 965, 973, 973]}, "(0, ζ, 0)": {"ζ = 0": [0, 0, 0, 36, 46, 56, 58, 58, 63, 67, 70, 75, 76, 80, 85, 88, 95, "…", 964, 965, 967, 976, 979], "ζ = 1/4*": [39, 41, 45, 50, 53, 53, 61, 64, 70, 74, 80, 83, 88, 90, 94, "…", 966, 967, 976, 977, 978], "ζ = 1/2": [50, 50, 59, 59, 67, 67, 81, 81, 81, 81, 88, 88, 89, 89, 99, 99, 101, 101, 102, 102, 108, 108, 117, 117, 127, 127, 136, 136, "…", 930, 930, 959, 959, 961, 961, 973, 973, 979, 979]}, "(0, 0, ζ)": {"ζ = 0": [0, 0, 0, 36, 50, 56, 58, 58, 63, 67, 70, 75, 76, 80, 85, 88, 95, "…", 957, 965, 967, 975, 979], "ζ = 1/4*": [13, 16, 21, 32, 44, 52, 59, 59, 64, 69, 69, 76, 76, 79, 88, 90, "…", 957, 965, 967, 976, 979], "ζ = 1/2": [24, 24, 31, 31, 40, 40, 60, 60, 67, 67, 74, 74, 76, 76, 93, 93, 94, 94, 97, 97, 102, 102, 121, 121, 122, 122, 124, 124, 128, 128, "…", 949, 949, 955, 955, 956, 956, 966, 966, 978, 978]}}, "density_of_states": {"bin_width_cm-1": 50, "percent_of_modes": [2, 10, 11, 12, 10, 7, 9, 11, 6, 0, 0, 0, 0, 0, 1, 6, 2, 4, 4, 6]}, "mean_frequency_cm-1": 371, "mean_frequency_by_element_cm-1": {"Na": 156, "Fe": 241, "Mo": 294, "O": 434}, "debye_temperature_of_the_mean_frequency_K": 712, "widest_gap_cm-1": 293, "branch_groups": [{"branches": 112, "range_cm-1": [0, 450], "kinetic_energy_percent": {"O": 61, "Mo": 17, "Na": 11, "Fe": 11}}, {"branches": 32, "range_cm-1": [743, 981], "kinetic_energy_percent": {"O": 85, "Mo": 15}}], "zero_point_energy_meV_per_atom": 69.1, "vibrational_free_energy_meV_per_atom": {"50 K": 69, "100 K": 66, "200 K": 55, "298 K": 36, "600 K": -58, "1000 K": -238}, "vibrational_entropy_J_per_K_mol_atoms": {"50 K": 2.1, "100 K": 6.6, "200 K": 15.3, "298 K": 22.2, "600 K": 36.8, "1000 K": 48.8}, "isochoric_heat_capacity_J_per_K_mol_atoms": {"50 K": 4.0, "100 K": 9.4, "200 K": 15.6, "298 K": 18.8, "600 K": 22.7, "1000 K": 24.1}, "isochoric_specific_heat_at_298_K_J_per_g_K": 0.565, "mean_on_site_force_constant_N_per_m": {"Na": 37, "Fe": 231, "Mo": 956, "O": 260}, "rms_displacement_along_one_axis_at_298_K_Å": {"Na": 0.149, "Fe": 0.094, "Mo": 0.094, "O": 0.13}, "rms_displacement_along_one_axis_at_0_K_Å": {"Na": 0.074, "Fe": 0.042, "Mo": 0.037, "O": 0.066}, "rms_displacement_by_axis_at_298_K_Å": {"Na": {"a": 0.171, "b": 0.134, "c": 0.139}, "Fe": {"a": 0.084, "b": 0.094, "c": 0.102}, "Mo": {"a": 0.086, "b": 0.09, "c": 0.106}, "O": {"a": 0.129, "b": 0.126, "c": 0.136}}}, "structure": {"cell": {"a": 9.894, "b": 5.265, "c": 13.617, "beta": 91.03}, "sites": [["Na", "4e", 0, 0.0755, 0.25], ["Fe", "4a", 0, 0, 0], ["Mo", "8f", 0.1778, 0.4644, 0.6194], ["O", "8f", 0.0792, 0.1773, 0.6182], ["O", "8f", 0.103, 0.317, 0.0369], ["O", "8f", 0.1512, 0.1002, 0.4148], ["O", "8f", 0.1723, 0.3976, 0.2339]], "relaxed_in": "r²SCAN+U (U = 2.5 eV on Fe and 2.7 eV on Mo)", "starting_structure": "a calculated one from the Materials Project"}, "ground_state": {"method": "r²SCAN+U", "program": "dft", "energy_above_hull_meV_per_atom": 2, "magnetic_order": "antiferromagnetic"}, "notes_on_the_results": {"notes": ["At Γ the optical modes are at 36, 46, 56, 58, 58, 63, 67, 70, 75, 76, 80, 85, 88, 95, 96, 98, 103, 104, 107, 115, 116, 119, 122, 127, 127, 129, 131, 134, 136, 149, 151, 153, 153, 161, 168, 174, 177, 179, 179, 181, 183, 183, 187, 189, 190, 190, 193, 194, 198, 201, 206, 210, 221, 223, 227, 228, 230, 232, 236, 239, 241, 244, 246, 251, 261, 272, 274, 275, 277, 281, 284, 302, 303, 305, 309, 314, 318, 319, 326, 332, 335, 335, 342, 347, 348, 355, 356, 356, 356, 357, 358, 360, 362, 366, 369, 370, 374, 377, 391, 392, 396, 398, 401, 410, 413, 418, 420, 421, 443, 743, 745, 750, 753, 765, 770, 783, 783, 784, 786, 795, 796, 797, 804, 858, 861, 867, 883, 904, 940, 941, 948, 949, 950, 953, 953, 956, 957, 964, 965, 967 and 979 cm⁻¹. That is without the field of a longitudinal wave, which raises no mode above the highest.", "On the zone's boundary, where a wave doubles the cell, the lowest mode at each point is 24 cm⁻¹ at q = (0, 0, 1/2), 37 cm⁻¹ at q = (1/2, 0, −1/2), 40 cm⁻¹ at q = (1/2, 0, 0), 42 cm⁻¹ at q = (1/2, 1/2, 0), 42 cm⁻¹ at q = (1/2, 1/2, −1/2), 50 cm⁻¹ at q = (0, 1/2, 0) and 57 cm⁻¹ at q = (0, 1/2, 1/2). The softest has 49% of its kinetic energy on Mo, 33% on O and 15% on Fe, and moves the atoms mostly along a.", "The forces are those of its calculated antiferromagnetic order at 0 K.", "The dispersion's lines are in the reciprocal axes of the conventional cell, and run from Γ up to the wave that doubles the cell in which modes are counted, so each point also has the modes that are folded onto it. A point with * is interpolated, which is least sure for the lowest branches, and can make a real mode imaginary. At ζ = 0 the longitudinal modes have their shift for that direction. Only the lowest and the highest modes are listed, and … stands for the rest."]}, "run_times": {"this_property": ["r²SCAN+U single point, 329 runs (spin-polarised): from 99 s (96 atoms, 16 k-points) to 10 min (192 atoms, 8 k-points) on 16 vCPUs, summing to 22 h.", "PBEsol+U single point, 2 runs (96 atoms, spin-polarised): 21 s (12 k-points) and 93 s (36 k-points) on 16 vCPUs (AMD EPYC).", "PBEsol+U relaxation (96 atoms, 12 k-points, spin-polarised, 7 steps): 1.8 min on 16 vCPUs (AMD EPYC).", "PBEsol+U single point with band energies, 2 runs (96 atoms, 36 k-points, spin-polarised): 2.2 min (bands at 28 k-points) and 2.7 min (bands at 34 k-points) on 16 vCPUs (AMD EPYC).", "PBEsol+U DFPT permittivity and Born charges with their ground state (96 atoms, 12 k-points, further k-points of its own for the field's response, spin-polarised): 7.8 min on 16 vCPUs (AMD EPYC).", "phonopy, phonon spectrum and thermal properties from given force constants (48 atoms): 18 s on 4 vCPUs (AMD EPYC).", "phonopy, phonon density of states from given force constants (48 atoms): 6 s on 4 vCPUs (AMD EPYC).", "phonopy, phonon dispersion from given force constants (48 atoms): 3 s on 4 vCPUs (AMD EPYC).", "Together these used 350 vCPU-hours."]}}